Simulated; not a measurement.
{"formula": "La2AgO", "space_group": "Cmcm", "property": "electric field gradients and quadrupole couplings", "method": {"name": "r²SCAN", "program": "dft", "known_error": "In our tests on 74 crystals, 83 quadrupole couplings of various elements lay typically 10% from the measured ones, and within 25% four times in five, though small ones can be far off."}, "notes": ["The gradients are for atoms at rest. Vzz is the tensor's principal value of largest size. A coupling is the size of eQVzz/h, for the isotope's tabulated quadrupole moment Q (Stone, IAEA, INDC(NDS)-0833, 2021). A site's number counts its element's sites in the structure's order."], "caution": "Some of these results are doubtful; see the notes after them.", "values": {"sites": {"La1": {"Vzz_1e21_V_per_m2": 7.13, "asymmetry": 0.28, "Vzz_axis": "along c", "isotope": "139La", "quadrupole_coupling_size_MHz": 35.5, "highest_NQR_line_MHz": 7.55}, "La2": {"Vzz_1e21_V_per_m2": -7.59, "asymmetry": 0.3, "Vzz_axis": "along c (towards a neighbouring O)", "isotope": "139La", "quadrupole_coupling_size_MHz": 37.8, "highest_NQR_line_MHz": 8.02}, "Ag": {"Vzz_1e21_V_per_m2": -10.6, "asymmetry": 0.48}, "O": {"Vzz_1e21_V_per_m2": 0.76, "asymmetry": 0.9, "isotope": "17O", "quadrupole_coupling_size_MHz": 0.471, "highest_NQR_line_MHz": 0.127}}}, "structure": {"cell": {"a": 3.785, "b": 18.698, "c": 5.103}, "sites": [["La", "4c", 0, 0.1006, 0.25], ["La", "4c", 0, 0.2901, 0.25], ["Ag", "4c", 0, 0.461, 0.25], ["O", "4c", 0, 0.6894, 0.25]], "relaxed_in": "r²SCAN", "starting_structure": "a calculated one from the Open Quantum Materials Database"}, "ground_state": {"method": "r²SCAN", "program": "dft", "energy_above_hull_meV_per_atom": 79, "magnetic_order": "none"}, "notes_on_the_results": {"notes": ["At Ag and O, a coarser mesh of k-points may change the gradient by up to a quarter, or by 0.04 × 10²¹ V/m² where it is small.", "Where the asymmetry is near 1, Vzz's sign and axis say little."]}, "run_times": {"this_property": ["r²SCAN single point with electric field gradients, 2 runs (8 atoms): 9 s (1,188 k-points) and 44 s (2,250 k-points) on 16 vCPUs."]}}